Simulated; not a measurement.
{"reaction": "Ge(iPr)Cl3 → GeCl3 + iPr", "what": "Loss of iPr from trichloro(isopropyl)germane as a radical, in the gas", "ligands": {"iPr": "isopropyl"}, "about": "Each species is calculated as one uncharged molecule in vacuum, in its lowest form found, whatever its form in a real solid, liquid or vapour. Molecules are chosen to fill series, and some have never been made.", "series": ["Loss of iPr from M(iPr)Cl3 as a radical, in the gas", "Loss of X from GeCl3X as a radical, in the gas", "Loss of iPr from Ge(iPr)Z3 as a radical, in the gas"], "method": {"program": "The DFT code, in Gaussian basis sets, with all electrons and scalar relativity (X2C).", "structures": "Shapes, conformers and spins were searched with the learned potential OrbMol-v2. The lowest few of each spin were then relaxed in PBE0-D3(BJ), which also gave the harmonic vibrations. That used x2c-TZVPPall on C and H, and the energies' basis on other atoms.", "energies": "Single points on those structures, each with a search for lower electronic states, in x2c-TZVPPall (quadruple zeta from K on) with added diffuse functions, and with no counterpoise correction. Open shells are unrestricted, and so is a singlet where that lowers it. Each species has the spin that is lowest in ωB97M-V, which is the main method. ωB97M(2) is a double hybrid.", "CCSD(T)": "On restricted Hartree–Fock orbitals, in x2c-TZVPPall, plus MP2's change on going to x2c-QZVPPall with added diffuse functions. Hf to Hg instead have cc-pwCVTZ-PP and cc-pwCVQZ-PP, with core potentials. The valence is correlated, with any shells just under it, and the rest is frozen. It isn't extrapolated to a complete basis.", "thermal_terms": "An ideal gas at 1 bar, of rigid rotors with PBE0-D3(BJ)'s unscaled harmonic vibrations. The entropy of modes under about 100 cm⁻¹ is damped by Grimme's formula. Only one conformer counts, so entropies and free energies of floppy molecules are rough. All the methods share these terms, and the spin–orbit shift.", "charges_and_bond_orders": "Intrinsic charges and spin populations come from the DFT code's own form of intrinsic atomic orbitals, and bond orders are Wiberg–Mayer indices in similar orbitals.", "spin_orbit_coupling": "Only degenerate radicals' first-order lowering is counted, from their PBE0 orbitals, or for a free atom from the DFT code's built-in PBE atom."}, "check_against_measurements": "On 36 measured main-group bond enthalpies (nearly all to H, halogens or alkyls, and none of them to Ga or In), ωB97M-V is off by a mean of 10 kJ/mol (3.1%), and passes the marks that were set beforehand. Its changes between like molecules are 18% off, and 40 of the 40 clear ones have the right sign. The other methods' mean errors are PBE0-D3(BJ) 4.7% on 39, r²SCAN-D4 5.4% on 39, ωB97M(2) 3.3%, CCSD(T) 3.3% on 38. Cases that the two ωB97M functionals were probably fitted to don't count for those.", "check_of_the_search": "Of 139 random reactions that were searched again, with 2.5 times the effort and other random starts, 0 of 263 species and 2 of 32 saddles came out over 4 kJ/mol lower. The largest fall in a barrier was 41 kJ/mol (13%). The reaction enthalpies moved by a mean of 0.1 kJ/mol (0.04%). That leaves out 1 whose repeat hadn't ended.", "products_less_reactants": {"enthalpy_at_298_K_kJ_per_mol": {"ωB97M-V": 307.6, "PBE0-D3(BJ)": 295.0, "r²SCAN-D4": 276.3, "ωB97M(2)": 322.2, "CCSD(T)": 323.2}, "agreement": "The 5 values agree on its sign. They span 47 kJ/mol, or 15% of ωB97M-V's.", "its_parts_kJ_per_mol": {"ωB97M-V electronic energy": 321.5, "spin–orbit shift": 0.0, "PBE0-D3(BJ) zero-point energy": -17.2, "heating to 298 K": 3.3}, "PBE0-D3(BJ)_entropy_at_298_K_J_per_mol_K": 196, "ωB97M-V_Gibbs_energy_at_1_bar_kJ_per_mol": {"298 K": 249, "500 K": 209, "700 K": 169}, "D3(BJ)_dispersion's_part_of_PBE0's_value_kJ_per_mol": 17.0}, "the_broken_bond_in_PBE0-D3(BJ)": {"ligand": "iPr", "distances_Å": {"Ge–C": 1.946}, "bond_order": 0.84, "relaxed_force_constant_N_per_m": 241, "ligand's_intrinsic_charge_e": -0.11, "ligand's_Bader_charge_e": -0.18, "electronic_energy_to_part_the_unrelaxed_fragments_kJ_per_mol": 335, "their_relaxation_afterwards_kJ_per_mol": {"the rest": -1, "the ligand": -26}}, "ceilings_on_the_rate": {"method": "A rough ceiling, as no path was searched: the equilibrium constant, times the rate at which the two products would rejoin if every collision of hard spheres 5 Å across did so, and at most kT/h. A barrier to rejoining, a change of spin or the need to line up makes the real rate lower, perhaps by powers of ten. It's the forward rate alone, in the high-pressure limit, so a small molecule at a reactor's pressure can be far slower, and a surface far faster. The rates aren't checked against measurements, and an error of 10 kJ/mol changes one 8-fold at 300 °C. The methods share their entropies, whose error can be tenfold too, and isn't in the spread.", "200 °C": {"log10_of_the_rate_per_s": {"ωB97M-V": -13.8, "PBE0-D3(BJ)": -12.4, "r²SCAN-D4": -10.4, "ωB97M(2)": -15.4, "CCSD(T)": -15.5}, "spread_across_methods_in_powers_of_ten": 5.2, "in_ωB97M-V": {"set_by": "the products' parting", "ΔH_kJ_per_mol": 307, "log10_of_the_prefactor_of_exp(−ΔH/RT)_per_s": 20.0}}, "300 °C": {"log10_of_the_rate_per_s": {"ωB97M-V": -7.9, "PBE0-D3(BJ)": -6.8, "r²SCAN-D4": -5.1, "ωB97M(2)": -9.2, "CCSD(T)": -9.3}, "spread_across_methods_in_powers_of_ten": 4.3, "in_ωB97M-V": {"set_by": "the products' parting", "ΔH_kJ_per_mol": 306, "log10_of_the_prefactor_of_exp(−ΔH/RT)_per_s": 20.0}}, "400 °C": {"log10_of_the_rate_per_s": {"ωB97M-V": -3.8, "PBE0-D3(BJ)": -2.8, "r²SCAN-D4": -1.3, "ωB97M(2)": -4.9, "CCSD(T)": -5.0}, "spread_across_methods_in_powers_of_ten": 3.6, "in_ωB97M-V": {"set_by": "the products' parting", "ΔH_kJ_per_mol": 305, "log10_of_the_prefactor_of_exp(−ΔH/RT)_per_s": 19.9}}}, "species": [{"species": "Ge(iPr)Cl3", "name": "trichloro(isopropyl)germane", "formula": "C3H7Cl3Ge", "spin": "singlet", "starts_relaxed": {"by the learned potential": 16, "by DFT, until clearly higher": 1}, "in_PBE0-D3(BJ)": {"bonds_to_the_centre": [{"ligand": "iPr", "count": 1, "distances_Å": {"Ge–C": 1.946}, "bond_order": 0.84, "relaxed_force_constant_N_per_m": 241, "ligand's_intrinsic_charge_e": -0.11}, {"ligand": "Cl", "count": 3, "distances_Å": {"Ge–Cl": 2.141}, "bond_order": 0.87, "relaxed_force_constant_N_per_m": 244, "ligand's_intrinsic_charge_e": -0.3}], "angles_degrees": {"C–Ge–Cl": [111, 112], "Cl–Ge–Cl": [107]}, "centre's_charge_e": {"intrinsic": 1.01, "Bader": 1.82}, "dipole_moment_D": 3.28, "highest_filled_level_eV": -8.65, "orbital_gap_eV": 7.34, "zero_point_energy_kJ_per_mol": 257.9, "entropy_at_298_K_J_per_mol_K": 427, "strongest_harmonic_infrared_bands_[cm⁻¹,km/mol]": [[431, 179], [1499, 21], [3045, 36], [3116, 22], [3135, 19]], "atoms_Å": "Ge 0.000 0.000 0.000; C -0.335 -2.163 1.819; C -1.050 -1.504 0.651; C -1.336 -2.464 -0.492; H 0.620 -2.591 1.505; H -0.144 -1.463 2.633; H -0.949 -2.978 2.211; H -1.979 -1.037 0.993; H -0.413 -2.901 -0.878; H -1.855 -1.977 -1.318; H -1.965 -3.282 -0.134; Cl 1.901 -0.650 -0.740; Cl -0.982 1.030 -1.597; Cl 0.377 1.436 1.539"}}, {"species": "GeCl3", "name": "germanium trichloride", "formula": "Cl3Ge", "spin": "doublet", "⟨S²⟩_in_ωB97M-V": 0.754, "starts_relaxed": {"by the learned potential": 16, "by DFT, until clearly higher": 3}, "in_PBE0-D3(BJ)": {"bonds_to_the_centre": [{"ligand": "Cl", "count": 3, "distances_Å": {"Ge–Cl": 2.149}, "bond_order": 0.96, "relaxed_force_constant_N_per_m": 230, "ligand's_intrinsic_charge_e": -0.26}], "angles_degrees": {"Cl–Ge–Cl": [109]}, "centre's_charge_e": {"intrinsic": 0.78, "Bader": 1.49}, "centre's_intrinsic_spin_population": 0.59, "dipole_moment_D": 1.15, "highest_filled_level_eV": -7.64, "orbital_gap_eV": 2.95, "zero_point_energy_kJ_per_mol": 9.8, "entropy_at_298_K_J_per_mol_K": 336, "strongest_harmonic_infrared_bands_[cm⁻¹,km/mol]": [[128, 3], [162, 4], [379, 9], [418, 183]], "atoms_Å": "Ge 0.000 0.000 0.000; Cl 1.586 -1.138 -0.899; Cl 0.638 2.044 0.179; Cl -0.378 -0.783 1.965"}}, {"species": "iPr", "name": "isopropyl radical", "formula": "C3H7", "smiles": "C[CH]C", "spin": "doublet", "⟨S²⟩_in_ωB97M-V": 0.754}], "run_times": ["search over shapes, conformers and spins, with the learned potential OrbMol-v2, 3 runs (4 to 14 atoms): 12 to 43 s each on 4 vCPUs (AMD EPYC, Intel Xeon).", "PBE0-D3(BJ) relaxations and vibrations, in the DFT code (14 atoms): 163 s on 8 vCPUs (AMD EPYC).", "single points in four functionals, with PBE0's charges and bond orders, in the DFT code (14 atoms): 96 s on 8 vCPUs (AMD EPYC).", "PBE0-D3(BJ) relaxations and vibrations, in the DFT code, 2 runs (4 to 10 atoms): 15 to 241 s each on 4 vCPUs (AMD EPYC).", "single points in four functionals, with PBE0's charges and bond orders, in the DFT code, 2 runs (4 to 10 atoms): 28 to 41 s each on 4 vCPUs (AMD EPYC).", "CCSD(T) in a triple-zeta basis, and MP2 in a quadruple-zeta one, in the DFT code (14 atoms): 217 s on 16 vCPUs (AMD EPYC).", "CCSD(T) in a triple-zeta basis, and MP2 in a quadruple-zeta one, in the DFT code, 2 runs (4 to 10 atoms): 24 to 48 s each on 8 vCPUs (AMD EPYC).", "PBE0-D3(BJ) single points of the two unrelaxed fragments, in the DFT code (4 atoms): 7 s on 4 vCPUs (AMD EPYC)."]}